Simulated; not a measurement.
{"title": "Selective deposition: binding and first reactions of aniline on bare amorphous HfO₂", "notation": "A star marks what is bound to the surface.", "series": [{"series": "Selective deposition: aniline on each surface", "what_changes": "the surface"}, {"series": "Selective deposition: each inhibitor on bare amorphous HfO₂", "what_changes": "the inhibitor"}], "method": {"slab": "The slab was cut from a glass that the learned potential PET-MAD-S 1.6 quenched from the melt, and that r²SCAN+rVV10 relaxed to zero stress. Its lower part is held, and carries three split water molecules. That potential placed the water, and annealed the slab, and r²SCAN+rVV10 then chose among several forms. For this record DFT relaxed all but the 49 held atoms of the slab's 93 (Hf₂₈H₆O₅₉), in a periodic cell of 11.05 by 10.82 Å at 92° (1.19 nm²) that is 32.5 Å high.", "dft": "Plane-wave PAW DFT, with a cutoff of 540 eV (around which the plane waves fade out), the Γ point alone, Gaussian smearing of 0.01 eV and a dipole correction. Each gas is one molecule in a box, at the same cutoff. Structures were converged on r²SCAN+rVV10's own forces, to 0.03 eV/Å unless a doubt says otherwise, by our optimiser, in which a learned potential only chooses the next point. Each energy is then a single point with a search for lower electronic states, magnetic ones included. The values in HSE06-D3(BJ), optB88-vdW, rev-vdW-DF2 and ωB97M-V are such single points on r²SCAN+rVV10's structures, and not those methods' own minima or saddles.", "search_for_poses": "Poses of the whole molecule were proposed by the learned potential PET-MAD-S 1.6.0 and another learned potential, from 240 starts and by brief heating. DFT relaxed 6 of the lowest. The bound state is the lowest that stayed whole, of those and of the reactions' own starts, and a lower one may exist.", "search_for_reactions": "The sorts of reaction were chosen by rule, from the molecule's groups and the face's sites. Each was searched with the potential PET-MAD (PET-MAD-S 1.6, learned from r²SCAN without spin), with D3(BJ) added, from many docked starts at a few sites of each kind and from the lowest poses, by climbing from half-made bonds and by driving them. A second search with a learned potential proposed further paths. DFT followed the likeliest paths of the likeliest sorts, going by their tops and by how firmly their products are held. A product is its own path's, and a lower one may lie at another site. A saddle has a negative curvature in DFT, and was followed down on both sides. No barrier was searched for between the gas, the bound state and a path's own start. A lower path, or another reaction altogether, may exist.", "warnings": "The optimiser's points go through the program's interface for dynamics, which can warn of a trajectory's energy whenever the search jumps to an unrelated structure. A real change of electronic state at a given structure shows against its single point, and is then listed as a doubt.", "states": "All of these are r²SCAN+rVV10's, unless a key names another method. An atom's number is its place in the cell, and a bonded neighbour is any atom within about 1.3 times the sum of the covalent radii, which at a saddle can be a mere contact. Energies count from the surface before the step, with any arriving gas far away. An imaginary wavenumber is from DFT's curvature along a direction that the optimiser's model gave, so its size is a lower limit. A slab's gap and edges are those of the whole thin slab at its k-points, surface states and underside included, so they aren't the material's own. Where a molecule has no bound empty level, its LUMO is a state of its box. The dipole is the whole cell's, and is positive where its positive end is on top. Lists of vibrations hold the other atoms still, and so can give a smaller imaginary one. Positions are those of the molecule and the atoms that hold it, with the vacuum along +z."}, "known_errors": ["This method's transition states missed our check against measurements: r²SCAN+rVV10 put 18 of 19, mostly of small molecules on silicon and metals, lower against the gas than experiments do, and was off by 0.38 eV on average (76% of their mean size, or 3.7 decades in a rate at 250 °C), and rev-vdW-DF2 by 0.30 eV (59%). A second check judged r²SCAN+rVV10's mean errors by pass marks that we fixed beforehand. Its measurements are mostly of small molecules, and its desorptions mostly of weakly bound ones, near 200 K. The 55 free-energy barriers to desorption from metals were 22% off, mostly too high, which passes, but is no better than guessing one value for all (rev-vdW-DF2 was 30% off, mostly too low, and misses). Without Au and Ag r²SCAN+rVV10's error is 32%, which would miss. The 31 on bare oxides and graphite were 18% off, which passes (rev-vdW-DF2 was 29% off, and misses). The 20 prefactors of desorption were 1.5 decades off, mostly too high, which only just passes, but is no better than guessing one value for all. The 16 free-energy barriers to a first reaction on metals were 26% off, mostly too low, which misses (rev-vdW-DF2 was 26% off, mostly too low, and misses). The 14 free-energy barriers to a layer's decomposition on metals were 51% off, mostly too high, which misses, and is no better than guessing one value for all (rev-vdW-DF2 was 50% off, and misses). The worst was four times too high, in a perfect layer that left its fragments no free site, and 3 more layers gave no value. The 10 chances that a precursor reacts at a collision were 4.2 decades off, too high in 8, which misses, and is no better than guessing one value for all (rev-vdW-DF2 was 4.0 decades off, too high in 8, and misses). About half of those references are our estimates from the dose that saturates a face, whereas the calculation is for its best site. The 12 chances that H₂ or CH₄ reacts at a collision with a metal were 1.6 decades off, too high in 12, which passes (rev-vdW-DF2 was 1.0 decades off, too high in 10, and passes). The 43 full layers' densities were 27% off, which misses. On metals the outcome was right for 42 of 43 molecules that react on heating, and 18 of 27 that leave whole, which misses. Another 5 of its slowest cases hadn't ended. No rate was checked for a precursor of Mo, Ru or Hf, on a native oxide, or for any precursor on a layer.", "In r²SCAN+rVV10, 39 bound states moved by 0.02 eV on average (1% of the binding), and by 0.2 eV at most. The tops of 34 fastest reactions moved by 0.11 eV (11% of the barrier): four were lower by 0.1 to 0.5 eV, and three were higher, the worst by 0.8 and 1.2 eV. Once a slower reaction's top fell by 0.5 eV, which made it the fastest. Both searches share their potentials and their rules for sites, so they can miss the same path.", "Outside the rates, energies are electronic ones, extrapolated to no smearing, with no zero-point, thermal or entropy terms and no spin–orbit coupling. They hold for this slab and coverage, and the slab's size wasn't varied for this case.", "The face is one ideal slab, without steps, defects or impurities other than any that its description names, and it carries one such molecule in each cell.", "These are calculated steps on ideal slabs, and no forecast of whether or where a film grows, even where the methods agree. A rule that we built on such steps called 22 of 50 published cases of selective deposition rightly (44%), where always saying “no selectivity” gets 25."], "doubts": ["This is one patch of 1.2 nm² of one glass, whose sites differ from each other and from other patches'."], "binding": {"value": {"quantity": "adsorption energy, which is negative where it binds. With its sign turned it's the barrier to desorption, if none lies in the way of adsorption", "eV": {"r²SCAN+rVV10": -2.13, "HSE06-D3(BJ)": -2.3, "optB88-vdW": -2.08, "rev-vdW-DF2": -1.85, "ωB97M-V": -2.27}, "agreement": "The slab's 5 methods with dispersion agree on the sign, and span 0.45 eV, or 21% of r²SCAN+rVV10's value."}, "relaxed_poses_above_the_lowest_in_r²SCAN+rVV10_eV": "0.00, 0.00, 0.08, 0.15, 0.21, 0.60. These are the relaxations' own energies, before any search for a lower magnetic state.", "held_by": "1 bond between its N and the face's Hf and 1 hydrogen bond between its H and the face's O", "shortest_distances_Å": {"its N to the face's Hf": 2.35, "its H to the face's O": 2.26}, "its_most_stretched_bond": "N–C, by 4%", "states": {"the surface alone": {"bonded_neighbours_Å": {"Hf79": "O51 1.97, O65 2.06, O75 2.07, O78 2.09, O53 2.17, O81 2.52"}, "bader_charges_e": {"Hf79": 2.65}, "gap_eV": {"r²SCAN+rVV10": 4.29, "HSE06-D3(BJ)": 5.35}, "band_edges_from_the_vacuum_eV": {"r²SCAN+rVV10": {"highest_filled": -7.09, "lowest_empty": -2.8}, "HSE06-D3(BJ)": {"highest_filled": -7.79, "lowest_empty": -2.43}}, "dipole_e_Å": -0.37}, "the free molecule": {"bonded_neighbours_Å": {"N94": "H101 1.01, H102 1.01, C95 1.39", "C95": "N94 1.39, C100 1.40, C96 1.40"}, "bader_charges_e": {"N94": -1.15, "C95": 0.42}, "homo_lumo_gap_eV": {"r²SCAN+rVV10": 4.29, "HSE06-D3(BJ)": 5.05}}, "the bound molecule": {"bonded_neighbours_Å": {"Hf79": "O51 1.97, O75 2.04, O78 2.10, O53 2.14, O65 2.15, N94 2.35", "N94": "H102 1.02, H101 1.03, C95 1.44, Hf79 2.35", "C95": "C100 1.39, C96 1.40, N94 1.44"}, "bader_charges_e": {"Hf79": 2.66, "N94": -1.2, "C95": 0.28, "sum over the atoms from the gas": 0.09}, "gap_eV": {"r²SCAN+rVV10": 4.25, "HSE06-D3(BJ)": 5.07}, "dipole_e_Å": 0.0}}, "vibrations": {"method": "r²SCAN+rVV10, harmonic, with imaginary wavenumbers written as negative", "moving_atoms": "C6H7N", "zero_point_energy_less_the_reactants_eV": 0.08, "wavenumbers_per_cm": [3511, 3334, 3193, 3186, 3169, 3165, 3148, 1636, 1631, 1605, 1519, 1492, 1376, 1362, 1237, 1196, 1174, 1166, 1097, 1066, 1050, 1019, 1016, 992, 928, 863, 810, 780, 720, 666, 630, 542, 538, 431, 387, 361, 200, 122, 102, 85, 54, 37]}, "positions_Å": "O51 14.78 3.02 14.67; O53 10.94 3.10 14.19; O65 13.06 4.14 13.19; O75 12.54 1.19 15.04; O78 12.00 5.00 15.75; Hf79 12.87 3.20 15.11; N94 12.78 2.70 17.41; C95 11.39 2.59 17.78; C96 10.63 3.73 18.02; C97 9.26 3.61 18.25; C98 8.66 2.36 18.26; C99 9.44 1.22 18.07; C100 10.80 1.33 17.81; H101 13.26 1.80 17.49; H102 13.30 3.38 17.97; H103 11.09 4.71 18.01; H104 8.67 4.50 18.42; H105 7.59 2.26 18.43; H106 8.98 0.24 18.13; H107 11.40 0.45 17.63"}, "reactions": [{"sort": "scission of its N–H bond", "equation": "aniline → NHPh* + H*, by N–H scission", "reacting_bonds": {"where_the_path's_search_began": "with the molecule's H brought to an O atom bonded to two Hf, and its N to a Hf atom bonded to five O", "bonds_to_form": ["H102–O82", "N94–Hf84"], "bonds_to_break": ["N94–H102"]}, "outcome": "One saddle was found on the path. The product has a lower form, which a learned potential found and DFT relaxed, and the way to it wasn't calculated. The reaction energy is that form's.", "values": [{"quantity": "barrier, from the bound molecule to the highest saddle", "eV": {"r²SCAN+rVV10": 0.57, "HSE06-D3(BJ)": 0.66, "optB88-vdW": 0.61, "rev-vdW-DF2": 0.52, "ωB97M-V": 0.71}, "agreement": "The slab's 5 methods with dispersion span 0.19 eV, or 33% of r²SCAN+rVV10's value."}, {"quantity": "energy of the highest saddle, from the reactants apart", "eV": {"r²SCAN+rVV10": -1.57, "HSE06-D3(BJ)": -1.64, "optB88-vdW": -1.47, "rev-vdW-DF2": -1.33, "ωB97M-V": -1.56}, "agreement": "The slab's 5 methods with dispersion agree on the sign, and span 0.31 eV, or 20% of r²SCAN+rVV10's value."}, {"quantity": "reaction energy with all the products on the surface, from the reactants apart", "eV": {"r²SCAN+rVV10": -2.03, "HSE06-D3(BJ)": -2.17, "optB88-vdW": -1.86, "rev-vdW-DF2": -1.72, "ωB97M-V": -2.12}, "agreement": "The slab's 5 methods with dispersion agree on the sign, and span 0.45 eV, or 22% of r²SCAN+rVV10's value."}], "states": [{"state": "the path's start", "is": "a minimum", "energy_eV": -2.0, "lengths_Å": {"H102–O82": 2.01, "N94–Hf84": 2.33, "N94–H102": 1.03}, "bonded_neighbours_Å": {"O82": "Hf74 2.02, Hf64 2.02", "Hf84": "O68 2.01, O81 2.06, O83 2.09, O54 2.15, O78 2.22, N94 2.33, C95 2.87", "N94": "H101 1.02, H102 1.03, C95 1.43, Hf84 2.33", "H102": "N94 1.03"}, "bader_charges_e": {"O82": -1.3, "Hf84": 2.69, "N94": -1.23, "H102": 0.48, "sum over the atoms from the gas": 0.1}, "gap_eV": {"r²SCAN+rVV10": 4.32, "HSE06-D3(BJ)": 5.16}, "dipole_e_Å": 0.1, "other_bonds_since_the_reactants": "Hf84–C95 formed"}, {"state": "the saddle", "is": "a saddle", "energy_eV": -1.57, "lengths_Å": {"H102–O82": 1.18, "N94–Hf84": 2.25, "N94–H102": 1.37}, "angles_deg": {"N94–H102–O82": 166, "H102–N94–Hf84": 111}, "imaginary_wavenumber_per_cm": 894, "bonded_neighbours_Å": {"O82": "H102 1.18, Hf74 2.10, Hf64 2.13", "Hf84": "O68 2.03, O81 2.07, O83 2.12, O78 2.23, O54 2.25, N94 2.25, C95 2.65", "N94": "H101 1.02, C95 1.41, Hf84 2.25", "H102": "O82 1.18"}, "bader_charges_e": {"O82": -1.33, "Hf84": 2.68, "N94": -1.25, "H102": 0.59, "sum over the atoms from the gas": 0.05}, "gap_eV": {"r²SCAN+rVV10": 3.59, "HSE06-D3(BJ)": 4.4}, "dipole_e_Å": -0.05, "other_bonds_since_the_reactants": "Hf84–C95 formed"}, {"state": "the path's end", "is": "a minimum", "energy_eV": -1.71, "lengths_Å": {"H102–O82": 0.98, "N94–Hf84": 2.16, "N94–H102": 2.04}, "bonded_neighbours_Å": {"O82": "H102 0.98, Hf74 2.16, Hf64 2.18", "Hf84": "O68 2.05, O81 2.07, O83 2.14, O78 2.23, O54 2.32, N94 2.16, C95 2.61", "N94": "H101 1.02, C95 1.39, Hf84 2.16", "H102": "O82 0.98"}, "bader_charges_e": {"O82": -1.34, "Hf84": 2.67, "N94": -1.27, "H102": 0.63, "sum over the atoms from the gas": 0.03}, "gap_eV": {"r²SCAN+rVV10": 3.14, "HSE06-D3(BJ)": 3.94}, "dipole_e_Å": -0.14, "other_bonds_since_the_reactants": "Hf84–C95 formed"}, {"state": "the settled product", "bonded_neighbours_Å": {"O82": "H102 0.97, Hf74 2.14, Hf64 2.16", "Hf84": "O81 2.06, O68 2.06, O83 2.15, O78 2.21, O54 2.28, N94 2.07", "N94": "H101 1.02, C95 1.39, Hf84 2.07", "H102": "O82 0.97"}, "bader_charges_e": {"O82": -1.32, "Hf84": 2.68, "N94": -1.33, "H102": 0.61}, "gap_eV": {"r²SCAN+rVV10": 2.75, "HSE06-D3(BJ)": 3.52}, "dipole_e_Å": -0.28}], "vibrations_at_its_top": {"method": "r²SCAN+rVV10, harmonic, with imaginary wavenumbers written as negative", "moving_atoms": "C6H7NO", "zero_point_energy_less_the_reactants_eV": -0.09, "wavenumbers_per_cm": [3452, 3196, 3186, 3172, 3160, 3141, 1632, 1609, 1515, 1501, 1446, 1401, 1369, 1364, 1261, 1196, 1185, 1181, 1093, 1048, 1013, 1006, 990, 927, 863, 847, 816, 775, 726, 643, 626, 545, 528, 479, 448, 422, 392, 308, 217, 157, 107, 87, 39, 33, -879]}, "positions_Å": {"the saddle": "O54 0.47 6.86 13.95; Hf64 2.29 10.11 14.78; O68 3.03 8.12 14.23; Hf74 4.65 11.83 16.31; O78 0.92 4.98 15.85; O81 3.40 5.25 15.43; O82 3.24 10.32 16.68; O83 0.97 8.62 15.83; Hf84 2.09 6.85 15.51; N94 3.36 7.82 17.09; C95 2.77 7.00 18.07; C96 1.44 7.23 18.46; C97 0.78 6.31 19.28; C98 1.43 5.17 19.73; C99 2.76 4.96 19.38; C100 3.43 5.86 18.57; H101 4.34 7.56 16.97; H102 3.28 9.19 17.02; H103 0.94 8.13 18.12; H104 -0.25 6.50 19.56; H105 0.91 4.46 20.36; H106 3.29 4.08 19.73; H107 4.47 5.70 18.31", "the settled product": "O54 0.45 6.86 13.94; Hf64 2.29 10.08 14.77; O68 3.06 8.13 14.25; Hf74 4.71 12.02 16.23; O78 0.94 4.95 15.84; O81 3.42 5.23 15.27; O82 3.09 10.69 16.68; O83 1.02 8.63 15.83; Hf84 2.11 6.80 15.51; N94 3.01 7.17 17.33; C95 3.01 8.13 18.33; C96 1.82 8.74 18.76; C97 1.85 9.77 19.69; C98 3.05 10.22 20.23; C99 4.23 9.59 19.84; C100 4.21 8.56 18.92; H101 3.92 6.70 17.33; H102 2.65 10.46 17.51; H103 0.88 8.40 18.34; H104 0.92 10.23 19.99; H105 3.07 11.03 20.94; H106 5.18 9.91 20.26; H107 5.14 8.09 18.60"}}], "rates": {"about": "Rates are by transition-state theory, from each named method's energies on r²SCAN+rVV10's structures, with a value for each temperature. The spread is the range of the methods' logarithms. rev-vdW-DF2 and optB88-vdW are close kin, so their agreement shows little. Gases are ideal, with their translation, rigid rotation, symmetry number and spin. Calculated vibrations are r²SCAN+rVV10's harmonic ones, of the whole molecule and of the surface's light atoms that it engages. A small imaginary one counts as real, and any under 50 cm⁻¹ is raised to that. Every site is taken to cover 0.2 nm², to match the calculated one, to ignore its neighbours and to trap each molecule that strikes it while it's empty. Desorption follows from that by detailed balance. “At once” marks a constant over kT/h, about 10¹³ s⁻¹, where this theory fails and no spread is given. A reaction's rate is how fast an unreacted site is converted for good, if that were its only reaction. A product can fall back until its by-product leaves, or until a further step uses it up, which is assumed to take a second. Only the time that a site spends unreacted is counted, so a rate can exceed that step's. The rate includes the wait for a molecule, so it can't exceed the collisions, and methods that all reach that limit may still differ on the barrier. Tunnelling, other conformers and a weakly bound molecule's free gliding are left out, so the spread isn't the whole error. These are single steps on an ideal face, and not rates of growth.", "celsius": [150, 250, 350, 450], "gas_pressure_Pa": 10, "log10_collisions_with_a_site_per_second": [4.4, 4.4, 4.3, 4.3], "the_whole_molecule": {"vibrations": "calculated", "entropy_of_adsorption_J_per_mol_K_at_250_C_and_1_bar": -192, "desorption": {"log10_prefactor_per_second_at_250_C": 18.2, "arrhenius_activation_energy_eV_at_250_C": {"r²SCAN+rVV10": 2.0, "rev-vdW-DF2": 1.72, "optB88-vdW": 1.96, "HSE06-D3(BJ)": 2.17, "ωB97M-V": 2.14}, "log10_rate_constant_per_second": {"r²SCAN+rVV10": [-5.7, -1.1, 1.9, 4.2], "rev-vdW-DF2": [-2.4, 1.6, 4.2, 6.1], "optB88-vdW": [-5.2, -0.7, 2.3, 4.5], "HSE06-D3(BJ)": [-7.7, -2.8, 0.6, 3.0], "ωB97M-V": [-7.4, -2.5, 0.8, 3.2], "spread": [5.3, 4.4, 3.6, 3.1]}}, "log10_share_of_sites_taken_if_it_did_not_react": {"r²SCAN+rVV10": [0.0, 0.0, 0.0, -0.2], "rev-vdW-DF2": [0.0, 0.0, -0.2, -1.8], "optB88-vdW": [0.0, 0.0, 0.0, -0.4], "HSE06-D3(BJ)": [0.0, 0.0, 0.0, 0.0], "ωB97M-V": [0.0, 0.0, 0.0, 0.0], "spread": [0.0, 0.0, 0.2, 1.8]}}, "reactions": [{"equation": "aniline → NHPh* + H*, by N–H scission", "note": "By r²SCAN+rVV10 at 150 °C its product mostly falls back, so its rate rests on the assumed further step, and would be higher if that is quicker.", "vibrations": "calculated", "over_its_transition_state_from_the_bound_molecule": {"log10_prefactor_per_second_at_250_C": 13.1, "arrhenius_activation_energy_eV_at_250_C": {"r²SCAN+rVV10": 0.42, "rev-vdW-DF2": 0.37, "optB88-vdW": 0.47, "HSE06-D3(BJ)": 0.52, "ωB97M-V": 0.56}, "log10_rate_constant_per_second": {"r²SCAN+rVV10": [8.1, 9.0, 9.7, 10.2], "rev-vdW-DF2": [8.7, 9.5, 10.1, 10.5], "optB88-vdW": [7.5, 8.6, 9.3, 9.8], "HSE06-D3(BJ)": [6.9, 8.1, 8.9, 9.5], "ωB97M-V": [6.3, 7.6, 8.5, 9.1], "spread": [2.4, 1.9, 1.6, 1.4]}}, "log10_reverse_rate_constant_per_second": {"r²SCAN+rVV10": [8.2, 9.0, 9.6, 10.0], "rev-vdW-DF2": [9.1, 9.8, 10.2, 10.5], "optB88-vdW": [9.1, 9.7, 10.2, 10.5], "HSE06-D3(BJ)": [7.4, 8.4, 9.0, 9.5], "ωB97M-V": [7.0, 8.1, 8.8, 9.3], "spread": [2.1, 1.7, 1.4, 1.2]}, "log10_rate_of_first_reaching_its_product_per_site_per_second": {"r²SCAN+rVV10": [4.4, 4.4, 4.3, 4.3], "rev-vdW-DF2": [4.4, 4.4, 4.3, 4.3], "optB88-vdW": [4.4, 4.4, 4.3, 4.3], "HSE06-D3(BJ)": [4.4, 4.4, 4.3, 4.3], "ωB97M-V": [4.4, 4.4, 4.3, 4.3], "spread": [0.0, 0.0, 0.0, 0.0]}, "log10_rate_per_site_per_second": {"r²SCAN+rVV10": [-0.1, 0.0, 0.1, -0.1], "rev-vdW-DF2": [-0.5, -0.3, -0.4, -1.8], "optB88-vdW": [-1.6, -1.2, -0.9, -1.1], "HSE06-D3(BJ)": [-0.4, -0.3, -0.1, 0.0], "ωB97M-V": [-0.7, -0.4, -0.3, -0.2], "spread": [1.5, 1.2, 1.0, 1.8]}}]}, "run_times": ["placing of the adsorbate's starts, by geometry alone: 3 s on 4 vCPUs (Intel Xeon).", "relaxations with a learned potential, and not DFT, 2 runs (107 atoms): 2 to 39 s each on one shared H100.", "anneals by molecular dynamics, and relaxations with a learned potential, and not DFT, 2 runs (107 atoms): 38 to 54 s each on one shared H100.", "search for poses with the learned potential PET-MAD-S 1.6.0 and D3 (107 atoms): 1,576 s on 16 vCPUs (AMD EPYC).", "r²SCAN+rVV10 relaxation, with the learned potential PET-MAD choosing the steps, 10 runs (93 to 107 atoms): 51 to 312 s each on 16 vCPUs (AMD EPYC, Intel Xeon).", "r²SCAN+rVV10 single point, with a search for lower electronic states, 8 runs (93 to 107 atoms): 116 to 384 s each on 16 vCPUs (AMD EPYC, Intel Xeon).", "r²SCAN+rVV10 relaxation of a molecule in the DFT code, with the learned potential PET-MAD choosing the steps (14 atoms): 25 s on 8 vCPUs (AMD EPYC).", "r²SCAN+rVV10 single point of a molecule in the DFT code, with a search for lower electronic states (14 atoms): 39 s on 8 vCPUs (AMD EPYC).", "search for the step's paths with the learned potential PET-MAD and D3(BJ) (107 atoms): 4,447 s on 16 vCPUs (AMD EPYC).", "first guesses at the step's saddles with the learned potential PET-MAD and D3(BJ) (107 atoms): 240 s on 16 vCPUs (Intel Xeon).", "searches for saddles and their ends with a learned potential, and not DFT, 3 runs (107 atoms): 47 to 153 s each on one shared H100.", "turning groups about their bonds, with no energies: 4 s on 4 vCPUs (AMD EPYC).", "checks of the proposed structures with the learned potential PET-MAD and D3(BJ) (107 atoms): 319 s on 8 vCPUs (AMD EPYC).", "r²SCAN+rVV10 search for saddles and their ends in the DFT code, with the learned potential PET-MAD choosing the steps (107 atoms): 1,284 s on 32 vCPUs (Intel Xeon).", "rev-vdW-DF2 single point, with a search for lower electronic states, 3 runs (93 to 107 atoms): 53 to 92 s each on 16 vCPUs (AMD EPYC, Intel Xeon).", "optB88-vdW single point, with a search for lower electronic states, 3 runs (93 to 107 atoms): 80 to 153 s each on 16 vCPUs (AMD EPYC, Intel Xeon).", "HSE06-D3(BJ) single point, with a search for lower electronic states, 3 runs (93 to 107 atoms): 656 to 1,435 s each on 16 vCPUs (Intel Xeon).", "ωB97M-V single point, with a search for lower electronic states, 3 runs (93 to 107 atoms): 2,058 to 3,358 s each on 16 vCPUs (AMD EPYC, Intel Xeon).", "rev-vdW-DF2 single point of a molecule in the DFT code, with a search for lower electronic states (14 atoms): 20 s on 8 vCPUs (AMD EPYC).", "optB88-vdW single point of a molecule in the DFT code, with a search for lower electronic states (14 atoms): 19 s on 8 vCPUs (AMD EPYC).", "HSE06-D3(BJ) single point of a molecule in the DFT code, with a search for lower electronic states (14 atoms): 25 s on 8 vCPUs (AMD EPYC).", "ωB97M-V single point of a molecule in the DFT code, with a search for lower electronic states (14 atoms): 59 s on 8 vCPUs (AMD EPYC).", "rev-vdW-DF2 single points on 3 structures in the DFT code, with a search for lower electronic states (107 atoms): 322 s on 16 vCPUs (Intel Xeon).", "optB88-vdW single points on 3 structures in the DFT code, with a search for lower electronic states (107 atoms): 417 s on 16 vCPUs (Intel Xeon).", "HSE06-D3(BJ) single points on 3 structures in the DFT code, with a search for lower electronic states (107 atoms): 1,424 s on 16 vCPUs (AMD EPYC).", "ωB97M-V single points on 3 structures in the DFT code, with a search for lower electronic states (107 atoms): 9,461 s on 16 vCPUs (Intel Xeon).", "r²SCAN+rVV10 force constants by finite differences in the DFT code, 6 runs (93 to 107 atoms): 83 to 4,464 s each on 16 vCPUs (AMD EPYC, Intel Xeon).", "r²SCAN+rVV10 force constants by finite differences in the DFT code (14 atoms): 373 s on 8 vCPUs (AMD EPYC)."]}